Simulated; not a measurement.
{"formula": "TlNpSe2F", "space_group": "P2_1/m", "property": "orbital make-up of the electronic states", "method": {"name": "r²SCAN+rVV10, with Löwdin's projections of the states", "program": "our DFT code", "known_error": "In our tests on 61 crystals, our DFT code and VASP agreed within 0.05 eV on a centre and 1 point on a share nine times in ten, but another choice of orbitals often changes a share by 10 to 60% of itself, and typically moves a centre by 0.1 eV, or by 0.3 for an early metal's d and 0.7 for a metal's p."}, "notes": ["Our DFT code projects the states on free atoms' orbitals, made orthogonal by Löwdin's method, and our own script averages over energy, so counts and shares are approximate.", "A shell's centre is the mean energy of the middle 80% of its filled states, over all its element's atoms, and its marks are the means around their 10% and 90% points. Its count includes its share of the bonds, so a formally empty shell has one too.", "What a shell has below the lowest energy that is counted, as in the 2s bands of N, O and F, is left out, so its count can be short.", "Energies are from the valence-band top, and states are counted down to −12 eV, or −17 for Tl 6s. A shell may have gaps between its marks, so its centre is a mean and needn't be a level. Weight in a distant band can pull a mark far out, and the centre too.", "In reality the 5f states of Np are much changed by spin–orbit coupling and by correlation, which are left out, so their figures are only a rough guide.", "The shares of the highest filled and the lowest empty state are means over any states that are degenerate with them. Those within 0.3 eV can differ, since a flatter band nearby can outweigh that state.", "The rest of the states lies in shells that aren't named, such as most elements' outer s, or in no orbital, as between the atoms. Most metals' empty p shells aren't projected on, so their neighbours' counts and shares take in part of that weight.", "The d shell of Np is wide enough to take in part of the neighbours' states, so its weight in the filled states can be too high.", "These states are calculated without spin–orbit coupling, which would split Se 4p and Tl 6p.", "The remaining notes are on the crystal's structure and ground state.", "A partly filled 5f shell has several states in r²SCAN, and a calculation can end in one that is up to 0.1 eV per atom above the lowest, with another gap and another ranking of the magnetic orders.", "The ground state's moments on neptunium are the spins alone, without the orbital moments that spin–orbit coupling brings. The real moments on neptunium, and their order, may be quite different, or they may vanish.", "r²SCAN puts the filled 5f levels of neptunium too high and the empty ones too low, so the real gap may be much wider than r²SCAN's.", "r²SCAN+rVV10 can choose the wrong magnetic order, or give one to a crystal that really has none."], "structure": {"cell": {"a": 7.801, "b": 4.172, "c": 8.928, "beta": 106.5}, "sites": [["Tl", "2e", 0.2286, 0.25, 0.3131], ["Np", "2e", 0.3117, 0.25, 0.8189], ["Se", "2e", 0.6593, 0.25, 0.3821], ["Se", "2e", 0.6947, 0.25, 0.9605], ["F", "2e", 0.0331, 0.25, 0.7429]], "relaxed_in": "r²SCAN+rVV10", "starting_structure": "a calculated one from the Alexandria database"}, "values": {"filled_shells": {"Tl 6s": {"electrons_per_atom": 1.9, "centre_eV": -3.74, "lower_mark_eV": -5.8, "upper_mark_eV": -0.8}, "Tl 6p": {"electrons_per_atom": 0.7, "centre_eV": -3.07, "lower_mark_eV": -9.8, "upper_mark_eV": -0.8}, "Np 6d": {"electrons_per_atom": 1.9, "centre_eV": -2.88, "lower_mark_eV": -7.9, "upper_mark_eV": -1.0}, "Np 5f": {"electrons_per_atom": 3.9, "centre_eV": -0.81, "lower_mark_eV": -2.4, "upper_mark_eV": -0.3}, "Se 4p": {"electrons_per_atom": 4.4, "centre_eV": -1.67, "lower_mark_eV": -3.3, "upper_mark_eV": -0.6}, "F 2p": {"electrons_per_atom": 5.4, "centre_eV": -5.11, "lower_mark_eV": -5.7, "upper_mark_eV": -4.1}}, "shares_within_0.3_eV_of_the_valence_band_top_percent": {"Np 5f": 46, "Se 4p": 38, "Tl 6s": 6, "Np 6d": 4, "Tl 6p": 3, "F 2p": 2, "the rest": 1}, "shares_within_0.3_eV_of_the_conduction_band_bottom_percent": {"Np 5f": 85, "Se 4p": 6, "Np 6d": 5, "Tl 6p": 1, "F 2p": 1, "the rest": 2}, "shares_of_the_highest_filled_state_percent": {"Np 5f": 44, "Se 4p": 43, "Tl 6s": 4, "Tl 6p": 3, "Np 6d": 3, "F 2p": 2, "the rest": 1}, "shares_of_the_lowest_empty_state_percent": {"Np 5f": 89, "Np 6d": 4, "Se 4p": 3, "F 2p": 1, "Tl 6p": 1, "the rest": 1}}, "ground_state": {"method": "r²SCAN+rVV10", "program": "our DFT code", "energy_above_hull_meV_per_atom": 123, "magnetic_order": "antiferromagnetic"}, "run_times": {"this_property": ["Our DFT code, r²SCAN+rVV10 single point with density of states (20 atoms, 72 k-points, 416-point k-mesh for the density of states, spin-polarised): 3.2 min on 16 vCPUs (Intel Xeon)."]}}